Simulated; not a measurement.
{"formula": "BaLaCuCoO5", "space_group": "P4mm", "property": "relaxed structure and formation energy", "method": {"name": "r²SCAN+U (U = 3 eV on Cu and 2.3 eV on Co)", "program": "dft", "known_error": "On oxides, oxysalts and halides of mono- and divalent Cu in our tests, each left out of the fit of its elements' energies, it missed measured formation enthalpies by 0.02 eV per atom on average. Its competing phases and elements may have used any of our builds. Put on one zero, their energies agreed within 0.13 meV per atom in nine of ten, but about one magnetic run in fifty ended in another state."}, "notes": ["A learned potential took the relaxation's first steps, and DFT finished it. No distortion of lower symmetry was looked for, except any that an order of spins or orbitals brings, so the crystal may be unstable against one.", "The hull is built from a list of measured and predicted phases of these elements, in the same method. Most of those were relaxed by a learned potential and then loosely by DFT, which in a few left the potential's cell as it was.", "The energies of the metals with a U, and of O₂, F₂ and Cl₂, each have a shift that is fitted to measured formation enthalpies.", "A label such as O1 counts that element's sites, in the structure's order.", "The formation energy is relative to bcc Ba, double hcp La, Cu's fitted energy, Co's fitted energy and O₂'s fitted energy.", "Our list of phases has no other structure of this formula, so none was compared.", "Its gap is called direct or indirect in the zone of the magnetic cell, which is twice as large as the crystal's primitive cell and folds its bands.", "In our tests on ten oxides and oxychlorides of divalent Cu, the gap in r²SCAN with a U missed measured ones by 0.4 eV on average, and was from 1.0 too narrow to 0.4 too wide.", "r²SCAN+U can choose the wrong magnetic order, or give one to a crystal that really has none.", "Where Cu is beyond divalent, the gap and the moments can be false: r²SCAN with a U gave both to LaCuO₃, whose films are paramagnetic metals (Wang et al., arXiv:2504.07369, 2025)."], "caution": "Some of these results are doubtful; see the notes after them.", "structure": {"cell": {"a": 3.948, "c": 7.764}, "sites": [["Ba", "1a", 0, 0, 0], ["La", "1a", 0, 0, 0.4819], ["Cu", "1b", 0.5, 0.5, 0.2537], ["Co", "1b", 0.5, 0.5, 0.7391], ["O", "1b", 0.5, 0.5, 0.9668], ["O", "2c", 0.5, 0, 0.276], ["O", "2c", 0.5, 0, 0.677]], "relaxed_in": "r²SCAN+U (U = 3 eV on Cu and 2.3 eV on Co)", "before_relaxation": {"source": "a calculated one from the Open Quantum Materials Database", "space_group": "P4mm", "cell": {"a": 3.943, "c": 7.719}, "sites": [["Ba", "1a", 0, 0, 0], ["La", "1a", 0, 0, 0.4804], ["Cu", "1b", 0.5, 0.5, 0.2555], ["Co", "1b", 0.5, 0.5, 0.7363], ["O", "1b", 0.5, 0.5, 0.9657], ["O", "2c", 0.5, 0, 0.2744], ["O", "2c", 0.5, 0, 0.6751]]}}, "values": {"formation_energy_eV_per_atom": -2.277, "energy_above_hull_meV_per_atom": 0, "band_gap_eV": 1.07, "gap_is_direct": false, "least_direct_gap_eV": 1.41, "density_g_per_cm3": 6.57, "volume_Å3_per_atom": 13.45, "magnetic_order": "antiferromagnetic", "kind_of_order_is_decided_in_this_method": true, "net_moment_μB_per_formula_unit": 0.0, "dimensions_of_bonding": 3, "is_polar": true, "nearest_neighbours_Å": {"Co–O": 1.77, "Cu–O": 1.98, "La–O": 2.49, "Ba–O": 2.8}, "neighbours": {"Ba": "12 O (4 at 2.80, 4 at 2.91 and 4 at 3.19 Å) [BaO₁₂ cuboctahedron]", "La": "8 O (4 at 2.49 and 4 at 2.54 Å) [LaO₈ cube]", "Cu": "5 O (4 at 1.98 and 1 at 2.23 Å) [CuO₅ square pyramid]", "Co": "5 O (1 at 1.77 and 4 at 2.03 Å) [CoO₅ square pyramid]", "O1": "1 Co at 1.77 Å, 1 Cu at 2.23 Å (Co–O–Cu 180°) and 4 Ba at 2.80 Å", "O2": "2 Cu at 1.98 Å (170° apart), 2 La at 2.54 Å and 2 Ba at 2.91 Å", "O3": "2 Co at 2.03 Å (153° apart), 2 La at 2.49 Å and 2 Ba at 3.19 Å"}, "shortest_distances_of_other_pairs_Å": {"La–Cu": 3.31, "Ba–Cu": 3.42, "La–Co": 3.43, "Ba–Co": 3.45, "Ba–La": 3.74, "Cu–Co": 3.77, "Ba–Ba": 3.95, "La–La": 3.95, "Cu–Cu": 3.95, "Co–Co": 3.95}, "lowest_mixture_of_other_formulas": [{"formula": "BaLaCoO4", "space_group": "P2_12_12_1", "share_of_atoms": 0.778, "formation_energy_eV_per_atom": -2.69, "structure_is_by_analogy": true}, {"formula": "CuO", "space_group": "C2/c", "share_of_atoms": 0.222, "formation_energy_eV_per_atom": -0.813, "structure_is_from": "the Materials Project"}], "energy_above_that_mixture_meV_per_atom": -4}, "notes_on_the_results": {"notes": ["Through its 12 O, Ba shares faces with 4 Ba, 2 La, 4 Cu and 4 Co, and corners with 4 Ba and 8 La. Through its 8 O, La shares faces with 2 Ba, edges with 4 La, 4 Cu and 4 Co, and corners with 8 Ba. Through its 5 O, Cu shares faces with 4 Ba, edges with 4 La, and corners with 4 Cu (Cu–O–Cu 170°) and 1 Co. Through its 5 O, Co shares faces with 4 Ba, edges with 4 La, and corners with 1 Cu and 4 Co (Co–O–Co 153°).", "Occupations of the d shells' natural orbitals, out of 1 for each spin, with U = 2.3 eV on Co and 3 eV on Cu: Cu, majority 1.00 × 3, 0.98, 0.97 and minority 1.00 × 3, 0.96, 0.44; Co, majority 1.00 × 3, 0.98 × 2 and minority 1.00, 0.39, 0.23 × 3.", "The electrons with a U may settle in several states, and this is the lowest that a search found in this cell."]}, "run_times": {"relaxation_and_ground_state": ["The learned potential PET-OMat, first guess at the structure, which DFT may not use (9 atoms): 11 s on 4 vCPUs (Intel Xeon).", "r²SCAN+U single point, 18 runs: from 13 s (9 atoms, 216 k-points, light settings) to 64 s (9 atoms, 810 k-points, spin-polarised) on 4 vCPUs (AMD EPYC), summing to 8.0 min.", "r²SCAN+U single point, 6 runs (spin-polarised, light settings): from 12 s (18 atoms, 108 k-points) to 37 s (36 atoms, 54 k-points) on 16 vCPUs (AMD EPYC), summing to 2.0 min.", "r²SCAN+U search for the lowest filling of the orbitals, 2 runs (spin-polarised, light settings): 10 s (18 atoms, 9 k-points) and 46 s (9 atoms, 18 k-points) on 4 vCPUs (AMD EPYC).", "r²SCAN+U relaxation (9 atoms, 294 k-points, spin-polarised, 7 steps): 13 s on 16 vCPUs (AMD EPYC).", "r²SCAN+U relaxation, 2 runs: 33 s (9 atoms, 294 k-points, 7 steps) and 47 s (18 atoms, 32 k-points, spin-polarised, 6 steps) on 4 vCPUs (AMD EPYC).", "r²SCAN+U single point with band energies, 3 runs (18 atoms, 147 k-points, spin-polarised): from 16 s (bands at 16 k-points) to 27 s (bands at 52 k-points) on 16 vCPUs (AMD EPYC), summing to 63 s.", "Together these used 94 vCPU-minutes."]}}